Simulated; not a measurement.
{"material": "amorphous Hf₃₅Al₃₃Si₃₂ oxide", "family": "amorphous high-κ oxides", "design": {"base": "Al", "second": "Hf", "second_percent": 35, "third": "Si", "third_percent": 32, "fourth": null, "fourth_percent": 0, "nitrogen": 0}, "nominal_atomic_percent": {"Al": 11.64, "Hf": 12.35, "O": 64.73, "Si": 11.29}, "method": "One cell of this glass, which learned potentials quenched from the melt and DFT then relaxed. One cell's values scatter about the glass's. Springs kept the hot anions from pairing. So fast a quench leaves more disorder than a real glass has, and the composition may really crystallise or unmix. VASP then calculated the cells in r²SCAN+rVV10 at one k-point, without spin. A cell counts as relaxed if no force is over 0.15 eV/Å. A learned potential proposes how the ions follow a strain or a field, and directions in which it slides are pinned. That can leave one cell's modulus a fifth too high. The moduli are Voigt's averages, an upper bound. Neighbours are counted within 1.32 times the cation's usual distance to its three nearest anions, and their means are over the cations. The mean bond length averages each kind of bond's median. The formation energy is from the elements' crystals and molecules, whose runs had their own cutoff and k-meshes, with no correction. The electrons' responses are plain r²SCAN's. The spectrum is of independent electrons on a finer mesh, with the empty bands raised by HSE06's shift. Tauc's line is fitted where α is 30,000 to 200,000 per cm, and no gap is given where it ends well below the cells' lowest transitions. The index is at 633 nm, from ε∞ in a finite field, with that spectrum's dispersion.", "check_against_measurements": {"summary": "Against measurements on dense films and bulk glasses of oxides and oxynitrides, this method's mean error, and its root-mean-square error in a change, were: density 1% low and 5% (45 cases); Young's modulus 18% low and 21% (29 cases); index 1% high and 3% (34 cases); dielectric constant κ 3% low and 37% (76 cases); Tauc gap 13% low and 23% (31 cases, and 1 with no value). Over amorphous materials of all sorts, they were 1% high and 2% for 50 bond lengths, and 1% high and 13% for 53 coordination numbers. No formation energy or thermal conductivity was compared.", "properties": {"density": {"bar": "met", "least_change_taken_as_resolved": "12%"}, "Young's modulus": {"bar": "missed, with an error in a change of 21% (23% among films), against a bar of 11% and 64% for predicting no change", "least_change_taken_as_resolved": "26%"}, "refractive index": {"bar": "missed, with an error in a change of 4.1% among films, against a bar of 3.5% and 19% for predicting no change", "least_change_taken_as_resolved": "7%"}, "dielectric constant κ": {"bar": "missed, with an error in a change of 37% (45% among films), against a bar of 15% and 90% for predicting no change", "least_change_taken_as_resolved": "57%"}, "Tauc gap": {"bar": "missed, with an error in a change of 23%, against a bar of 9% and 39% for predicting no change", "least_change_taken_as_resolved": "26%"}, "mean bond length": {"bar": "missed, with an error in a change of 2.7% among films, against a bar of 2% and 22% for predicting no change", "least_change_taken_as_resolved": "4%"}, "mean coordination number": {"bar": "missed, with an error in a change of 13% (15% among films), against a bar of 10% and 69% for predicting no change", "least_change_taken_as_resolved": "17%"}}}, "atoms_in_the_cell": {"Al": 12, "Hf": 12, "O": 66, "Si": 12}, "density_g_per_cm3": 5.204, "youngs_modulus_gpa": 118.784, "mean_coordination": 4.917, "mean_bond_length_angstrom": 1.874, "formation_energy_ev_per_atom": -3.276, "bulk_modulus_gpa": 106.992, "shear_modulus_gpa": 45.166, "failures": [], "structure_from_the_learned_potential": {"cubic_cell_side_angstrom": 10.726, "positions_angstrom": {"Al": [[7.683, 7.846, 6.626], [8.812, 2.738, 4.638], [0.914, 6.385, 9.255], [2.067, 3.57, 10.222], [4.448, 1.108, 6.546], [9.434, 5.178, 3.599], [5.52, 6.412, 4.149], [7.65, 4.836, 6.114], [4.804, 2.558, 0.843], [6.674, 10.586, 7.54], [1.675, 5.462, 4.021], [7.253, 7.102, 1.039]], "Hf": [[10.52, 7.224, 5.744], [3.454, 5.381, 1.714], [2.296, 10.215, 7.885], [1.579, 8.51, 2.998], [0.981, 0.336, 4.981], [2.167, 4.8, 7.152], [3.631, 3.171, 4.064], [3.817, 0.05, 2.242], [6.795, 10.596, 4.504], [0.769, 2.414, 2.486], [9.454, 10.154, 1.976], [8.766, 1.109, 9.968]], "O": [[1.876, 1.987, 9.583], [9.168, 7.043, 4.071], [5.552, 10.486, 6.135], [0.743, 3.47, 7.129], [1.907, 7.586, 10.004], [0.373, 9.029, 4.677], [5.552, 6.45, 8.467], [9.361, 8.494, 6.948], [0.077, 5.412, 4.749], [9.886, 5.578, 1.967], [4.308, 7.624, 4.551], [2.879, 8.794, 6.703], [7.359, 5.504, 0.35], [6.588, 0.23, 9.316], [1.863, 7.101, 5.007], [4.097, 6.775, 0.532], [2.059, 6.564, 2.577], [8.12, 0.417, 0.952], [2.539, 10.145, 3.683], [10.27, 5.751, 10.1], [6.221, 1.754, 7.384], [6.598, 7.993, 10.445], [0.81, 6.478, 7.448], [8.495, 6.295, 6.577], [0.372, 10.376, 7.075], [1.729, 10.206, 9.797], [4.073, 4.185, 7.584], [2.07, 4.128, 2.808], [10.625, 0.658, 3.172], [9.956, 3.318, 3.371], [6.683, 6.973, 2.89], [6.357, 3.222, 1.13], [8.795, 3.438, 6.427], [7.518, 3.05, 9.506], [4.283, 2.083, 2.478], [0.761, 3.765, 0.696], [0.304, 8.98, 1.686], [4.141, 0.437, 8.312], [9.756, 1.883, 8.35], [1.997, 4.96, 9.216], [7.592, 1.583, 4.287], [2.071, 1.096, 1.324], [6.592, 8.68, 7.844], [2.668, 4.582, 5.203], [5.123, 2.527, 9.508], [6.507, 4.37, 7.567], [4.603, 0.76, 0.345], [5.494, 10.304, 3.092], [10.523, 0.946, 0.349], [3.134, 9.03, 1.292], [10.237, 1.695, 5.618], [5.918, 5.696, 5.767], [7.991, 4.476, 4.386], [4.668, 2.335, 5.383], [8.382, 8.217, 1.833], [4.291, 8.654, 9.46], [3.539, 3.776, 0.475], [3.678, 6.41, 6.828], [8.425, 9.655, 3.681], [8.223, 10.663, 6.706], [4.643, 5.066, 3.256], [2.628, 0.751, 6.35], [1.942, 1.971, 4.072], [7.069, 8.261, 5.006], [9.036, 3.526, 0.556], [9.23, 10.114, 9.062]], "Si": [[10.112, 2.63, 6.992], [1.368, 0.82, 10.596], [3.284, 8.067, 10.67], [7.483, 3.926, 0.268], [5.074, 5.444, 7.249], [5.106, 0.848, 9.554], [3.267, 7.564, 5.76], [5.756, 7.918, 9.111], [9.531, 10.042, 7.486], [7.969, 8.008, 3.503], [10.153, 4.763, 0.627], [6.296, 2.993, 8.391]]}}, "structure_relaxed_by_dft": {"cubic_cell_side_angstrom": 10.718, "positions_angstrom": {"Al": [[7.683, 7.839, 6.629], [8.805, 2.746, 4.628], [0.914, 6.377, 9.242], [2.071, 3.56, 10.208], [4.429, 1.09, 6.544], [9.429, 5.177, 3.594], [5.521, 6.414, 4.141], [7.644, 4.832, 6.112], [4.8, 2.545, 0.845], [6.664, 10.582, 7.536], [1.678, 5.458, 4.02], [7.256, 7.105, 1.046]], "Hf": [[10.512, 7.224, 5.735], [3.45, 5.365, 1.708], [2.282, 10.21, 7.89], [1.585, 8.501, 2.994], [0.989, 0.333, 4.974], [2.167, 4.802, 7.146], [3.644, 3.173, 4.065], [3.824, 0.044, 2.247], [6.803, 10.586, 4.521], [0.778, 2.409, 2.49], [9.455, 10.151, 1.964], [8.741, 1.121, 9.968]], "O": [[1.872, 1.976, 9.569], [9.17, 7.039, 4.063], [5.537, 10.465, 6.139], [0.738, 3.473, 7.128], [1.9, 7.583, 9.991], [0.374, 9.017, 4.67], [5.555, 6.445, 8.469], [9.36, 8.494, 6.936], [0.08, 5.406, 4.743], [9.865, 5.569, 1.955], [4.309, 7.626, 4.546], [2.869, 8.805, 6.685], [7.353, 5.503, 0.357], [6.582, 0.23, 9.313], [1.864, 7.088, 5.007], [4.085, 6.762, 0.524], [2.07, 6.559, 2.58], [8.097, 0.428, 0.959], [2.534, 10.144, 3.682], [10.262, 5.723, 10.073], [6.207, 1.745, 7.387], [6.592, 7.993, 10.45], [0.82, 6.477, 7.44], [8.493, 6.289, 6.576], [0.367, 10.377, 7.072], [1.734, 10.186, 9.805], [4.074, 4.183, 7.586], [2.071, 4.128, 2.805], [10.619, 0.657, 3.172], [9.952, 3.32, 3.367], [6.684, 6.986, 2.884], [6.355, 3.208, 1.132], [8.783, 3.437, 6.417], [7.497, 3.054, 9.499], [4.276, 2.075, 2.48], [0.766, 3.757, 0.696], [0.324, 8.987, 1.677], [4.128, 0.43, 8.31], [9.73, 1.879, 8.34], [2.009, 4.96, 9.212], [7.585, 1.587, 4.288], [2.065, 1.095, 1.33], [6.596, 8.675, 7.844], [2.677, 4.582, 5.2], [5.108, 2.521, 9.51], [6.5, 4.368, 7.556], [4.592, 0.749, 0.35], [5.499, 10.287, 3.101], [10.508, 0.938, 0.34], [3.143, 9.024, 1.29], [10.233, 1.7, 5.606], [5.917, 5.701, 5.761], [7.982, 4.481, 4.381], [4.664, 2.319, 5.387], [8.396, 8.219, 1.827], [4.288, 8.654, 9.451], [3.533, 3.753, 0.479], [3.679, 6.413, 6.829], [8.427, 9.66, 3.677], [8.208, 10.654, 6.688], [4.649, 5.065, 3.25], [2.618, 0.755, 6.354], [1.951, 1.974, 4.075], [7.075, 8.263, 5.01], [9.03, 3.507, 0.541], [9.214, 10.117, 9.057]], "Si": [[10.101, 2.628, 6.983], [1.363, 0.812, 10.594], [3.279, 8.064, 10.658], [7.473, 3.923, 0.27], [5.075, 5.449, 7.243], [5.094, 0.839, 9.551], [3.265, 7.567, 5.756], [5.76, 7.916, 9.109], [9.518, 10.042, 7.48], [7.974, 8.014, 3.501], [10.145, 4.747, 0.619], [6.271, 2.994, 8.383]]}}, "run_times": ["melt and quench on the learned potential PET-MAD-S 1.6 (with VASP's single points, to correct its pressure), 6 runs (97 to 102 atoms): 6,036 to 8,901 s each on 4 vCPUs (AMD EPYC, Intel Xeon).", "r²SCAN+rVV10 relaxation in VASP, 6 runs (97 to 102 atoms): 302 to 494 s each on 16 vCPUs (AMD EPYC).", "r²SCAN response to a field in VASP, 4 runs (99 to 102 atoms): 877 to 3,135 s each on 16 vCPUs (AMD EPYC, Intel Xeon).", "r²SCAN+rVV10 force constants in VASP, 4 runs (99 to 102 atoms): 742 to 1,096 s each on 16 vCPUs (AMD EPYC, Intel Xeon).", "r²SCAN+rVV10 elastic constants in VASP, 6 runs (97 to 102 atoms): 700 to 2,122 s each on 16 vCPUs (AMD EPYC, Intel Xeon).", "HSE06 levels in VASP, 4 runs (99 to 102 atoms): 126 to 206 s each on 16 vCPUs (AMD EPYC, Intel Xeon).", "r²SCAN optical spectrum in VASP, 4 runs (99 to 102 atoms): 424 to 728 s each on 16 vCPUs (AMD EPYC, Intel Xeon).", "r²SCAN response to a field in VASP (again, by damped steps, as the Born charges had missed their sum rule) (102 atoms): 994 s on 16 vCPUs (Intel Xeon)."]}